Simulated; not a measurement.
{"formula": "KPdNpTe3", "space_group": "P2_1/m", "property": "magnetic ground state among collinear orders", "method": {"name": "r²SCAN+rVV10", "program": "dft", "known_error": "On compounds of Ce, Yb and the actinides in our tests, it told rightly whether a magnet has a net moment or is an antiferromagnet in 29 of 41, and gave moments to 30 of 43 that have no magnetic order."}, "notes": ["The moments are spins alone, and a site's is that within a sphere whose radius is about 0.4 of its atom's shortest bond.", "A label such as Te1 counts that element's sites, in the structure's order.", "The values with spin–orbit coupling rest on a further run, with no atom moved and the spins started along c. All the others leave it out. A small change in an actinide's spin doesn't show that the coupling matters little.", "A partly filled 5f shell has several states in r²SCAN, and a calculation can end in one that is up to 0.1 eV per atom above the lowest, with another gap and another ranking of the magnetic orders. In our tests, r²SCAN's volumes for metals with moments on uranium, plutonium or americium ran from 6% too small to 15% too large.", "The moments on neptunium are the spins alone, without the orbital moment, which opposes the spin and is usually as large or larger. The real moments on neptunium, and their order, may be quite different, and in many such metals they vanish.", "DFT can miss strong correlation in the 5f bands of neptunium, so the real states at the Fermi level may be quite different.", "r²SCAN+rVV10 can give a metal moments that are too large, or that the real one lacks, and can choose the wrong order."], "caution": "Some of these results are doubtful; see the notes after them.", "structure": {"cell": {"a": 9.473, "b": 4.391, "c": 10.115, "beta": 109.66}, "sites": [["K", "2e", 0.2063, 0.25, 0.2443], ["Pd", "2e", 0.09, 0.25, 0.5907], ["Np", "2e", 0.6865, 0.25, 0.1535], ["Te", "2e", 0.099, 0.25, 0.8671], ["Te", "2e", 0.5411, 0.25, 0.8294], ["Te", "2e", 0.7926, 0.25, 0.4762]], "relaxed_in": "r²SCAN+rVV10", "starting_structure": "a calculated one from the Alexandria database"}, "values": {"magnetic_order": "antiferromagnetic", "kind_of_order_is_decided_in_this_method": true, "net_moment_μB_per_formula_unit": 0.0, "site_moments_μB": {"Pd": [0.09, -0.09], "Np": [3.53, -3.53], "Te1": [0.09, -0.09], "Te2": [0.14, -0.14], "Te3": [0.07, -0.07]}, "with_spin_orbit": {"sizes_of_spin_moments_μB": {"Np": 3.23}}, "without_it_on_the_same_k_points": {"sizes_of_spin_moments_μB": {"Np": 3.53}}, "list_of_orders": [{"order": "the ground state's order (spins opposed in none of the Np–Np pairs at 4.38 Å, none at 4.44 Å, all at 7.82 Å and none at 7.87 Å)", "energy_meV_per_magnetic_atom": -65}, {"order": "spins opposed in none of the Np–Np pairs at 4.38 Å, none at 4.44 Å, all at 7.82 Å and all at 7.87 Å", "energy_meV_per_magnetic_atom": -64}, {"order": "spins opposed in none of the Np–Np pairs at 4.38 Å, none at 4.44 Å, none at 7.82 Å and all at 7.87 Å", "energy_meV_per_magnetic_atom": -5.9}, {"order": "parallel spins", "energy_meV_per_magnetic_atom": 0}, {"order": "spins opposed in all of the Np–Np pairs at 4.38 Å, half at 4.44 Å, half at 7.82 Å and half at 7.87 Å", "energy_meV_per_magnetic_atom": 27}]}, "ground_state": {"method": "r²SCAN+rVV10", "program": "dft", "energy_above_hull_meV_per_atom": 53}, "notes_on_the_results": {"notes": ["By their coarse meshes of k-points, the list's energies can be several meV off.", "Spins are parallel out to 7.62 Å, and opposed in all of the Np–Np pairs at 7.82 Å and in none at 7.88 Å. The spins form (001) layers 2.9 to 6.6 Å apart, two up and two down.", "This is the lowest state found from nine collinear starts. The list's distances and energies, per Np, are from rougher runs with fewer k-points, on the structure relaxed from parallel spins. With the two compared states relaxed and with the full k-points, this state lies 12.5 meV per Np below parallel spins. The list leaves out further states, from +8.2 up.", "The list's differences are far larger than the final runs', so its states probably have other fillings of the orbitals, and those differences aren't couplings of the spins."]}}